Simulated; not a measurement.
{"what": "Modifying a surface, as before an etch: added HCl, on bare bixbyite Y₂O₃(111)", "coverage": "6 HCl molecules in the cell, which is 3.1 per nm², or 6 for each (1×1) cell of the unreconstructed face", "series": "The coverage changes, through 1, 3, 6, 9, 12 and 18 in the cell.", "method": "Plane-wave PAW DFT in our DFT code, with a smooth cutoff centred on 570 eV, a Γ-centred 2×2 mesh, a dipole correction, and Gaussian smearing of 0.02 eV, extrapolated to zero. Slabs and gases were relaxed in r²SCAN+rVV10. RPBE, rev-vdW-DF2 and HSE06 are single points on the r²SCAN+rVV10 structures and lattice, and of those only rev-vdW-DF2 has dispersion. The cell keeps the untreated lattice, so a modified layer can be strained. Energies have no zero-point, thermal or spin–orbit terms, and none is a barrier. Each slab's energy had a search for lower electronic states, spin-polarised ones included (a lighter one in HSE06). Each gas is the lowest of a few shapes, in each functional's own lowest spin, which needn't be the measured ground state.", "starting_surface": "Y₄₈O₇₂, over 194.0 Å². The slab was cut from the bulk crystal, with 3 trilayers, of which the lowest is held. Its back is bare and relaxed.", "search": "Basin hopping with short anneals, on the learned potentials PET-MAD-XS and PET-MAD-S (1.6), which have no spin, tried 11,974 structures, with the added atoms on the surface, in its bonds and beneath it. From the lowest, 200 more were tried on another learned potential. The lowest structures at a neighbouring coverage (after a further search) and with other added elements were also tried here, first on a learned potential. The structure shown was missed by this coverage's own search, and found by a further search from a neighbouring coverage's lowest. The surface's own atoms could move, but none was added or lost. A structure didn't count if a molecule had come off (but for a hydride that hydrogen bonds hold), if two like added atoms had bonded, if one lay among the held atoms, or if it stood over 6 Å above the starting top. DFT calculated 20 of them and relaxed 16, with PET-MAD-S choosing the optimiser's steps. The lowest in this cell needn't be the real surface's form, nor one that it can reach.", "known_errors": "This surface's values haven't been checked against measurements. On elemental metals, r²SCAN+rVV10 overbound 14 measured adatoms by a mean 12% of their bonds (0.41 eV), and RPBE erred by 5%. Against nine measured enthalpies of reactions among main-group gases, the bare electronic energies were off by a mean 2% (0.16 eV) in r²SCAN+rVV10, 8% in RPBE, 5% in rev-vdW-DF2 and 2% in HSE06. Against four of tungsten's fluorides, which also lack spin–orbit coupling, r²SCAN+rVV10 overbound by a mean 7% (0.9 eV). Removal energies haven't been checked against measurements, and aren't etch rates. They can jump by several eV between coverages, with how well the hole heals. Of about 1,600 whose remaining atoms another calculation also reached, a fifth were over 10% lower with the rest in its lowest known form. RPBE's removal energies can be far below the others'. In one test each on Si, TiN and HfO₂, relaxing the slabs in RPBE at its own volume raised them by 1, 5 and 19% (up to 0.65 eV), which closed under a fifth of that difference. A second search, twice as hard and from another seed, ended over 0.05 eV a cell above or below the first in 3 of 78 plain overlayers, and in 33 of 76 rebuilt layers. Those 33 differed by a median 3% of the mean reaction energy (0.04 eV), and four by over 10%. On the same structures and one k-point, VASP differed from our DFT code by a mean 0.7% in both 173 reaction energies (0.01 eV) and 100 removal energies (0.03 eV). Lower structures can still have been missed. A rebuilt layer's shift of levels depends on the structure that its search ended in, which all the methods share. In 76 such layers a second search moved it by a mean 22% (0.24 eV) in r²SCAN+rVV10, and by up to 2 eV, with a change of sign. It moved 78 plain overlayers' shifts by a mean 4%, and seven of those by 0.05 to 0.5 eV.", "lowest_structure_in_r²SCAN+rVV10": "Back bonds broken in the cell: 2. Added atoms that lie beneath a neighbour, other than H on N, O or a halogen: 0. Still whole: 0 of the 6 HCl. New bonds among the surface's own atoms: 4 Y–O.", "reaction_energies_eV (negative is downhill)": [{"reaction": "HCl(g) → HCl(surface, split or whole)", "mean_from_the_starting_surface": {"r²SCAN+rVV10": -2.92, "RPBE": -2.05, "rev-vdW-DF2": -2.61, "HSE06": -2.59}, "methods_on_its_sign": "they agree", "mean_from_3_to_6_in_the_cell": {"r²SCAN+rVV10": -2.44, "RPBE": -1.5, "rev-vdW-DF2": -2.14, "HSE06": -2.08}}], "taking_off_an_atom": {"about": "The energy to take one atom of the surface into the gas, alone or with ligands from within 5 Å. PET-MAD-S ranked up to 12 unlike atoms that have enough within that reach, mostly with only their own and the nearest others, and DFT relaxed what the easiest of those left behind. That had no further search, so each value is an upper bound on its reaction's energy in this cell. A lone atom was taken from a modified site. Bonds and moves are net changes, since a like atom can drop into the hole. Only these products were tried.", "from_this_surface": [{"leaves_as": "YCl₃(g)", "its_unpaired_electrons_in_r²SCAN+rVV10": 0, "energy_eV": {"r²SCAN+rVV10": 8.91, "RPBE": 5.63, "rev-vdW-DF2": 8.11, "HSE06": 7.4}, "methods_on_the_sign": "they agree", "bonds_cut": {"Y–O": 5, "Y–Cl": 7}, "net_bonds_gained_by_the_rest": {"Y–O": -1}, "its_ligands": "It had 2 of its 3 ligands, and took 1 from other atoms.", "atoms_tried": 7, "largest_move_of_the_rest_Å": 2.16, "with_the_rest_in_its_lowest_known_form": {"about": "Another calculation reached a lower structure of the remaining atoms, by taking YCl₃ off the surface with added HCl (6 in the cell), in another structure of that surface. Getting there from this one may take several hops, which weren't calculated.", "energy_eV": {"r²SCAN+rVV10": 8.07, "RPBE": 5.03, "rev-vdW-DF2": 7.31, "HSE06": 6.61}}}, {"leaves_as": "H₂O(g)", "its_unpaired_electrons_in_r²SCAN+rVV10": 0, "energy_eV": {"r²SCAN+rVV10": 2.07, "RPBE": 1.18, "rev-vdW-DF2": 1.81, "HSE06": 1.74}, "methods_on_the_sign": "they agree", "bonds_cut": {"Y–O": 4, "O–H": 2}, "its_ligands": "It had none of its 2 ligands, and took 2 from other atoms.", "atoms_tried": 12, "largest_move_of_the_rest_Å": 0.62}]}, "the_modified_layer": {"about": "All in r²SCAN+rVV10, as means over each group. For the surface's own atoms, two numbers are the values before and after the modification. Bonds are judged by distance. A back bond joins two of the starting surface's atoms, other than H and terminal groups, and counts as broken once it's 25% longer or another atom has gone into it. ICOHP (more negative for a stronger covalent bond, and not a bond energy) and the bond order ICOBI come from our DFT code's own, still provisional projection, and compare only between bonds of the same elements. Bader's charges are left out where their basins are in doubt. Löwdin's depend on the projection, and show only trends. An H on an anion can lie near enough to Y to count as bonded to it, here and in the removals, which is only a contact.", "added_atoms": [{"atoms": "6 Cl, bonded to 3 Y", "height_over_those_Å": 1.84, "Bader_charge_e": -0.8, "Löwdin_charge_e": -0.39, "Cl–Y": {"length_Å": 2.888, "range_Å": [2.74, 3.13], "ICOHP_eV": -2.13, "ICOBI": 0.31}}, {"atoms": "6 H, bonded to 1 O", "height_over_those_Å": 0.93, "Bader_charge_e": 0.57, "Löwdin_charge_e": 0.4, "H–O": {"length_Å": 0.963, "ICOHP_eV": -9.36, "ICOBI": 0.82}}], "lowest_and_highest_added_atom_over_the_starting_top_Å": [0.74, 1.12], "mean_distance_to_the_nearest_like_added_atom_Å": {"H": 3.81, "Cl": 3.81}, "the_surface's_atoms": [{"atoms": "6 O, bonded to 1 H of the added atoms", "rise_Å": 0.31, "Bader_charge_e": [-1.45, -1.36], "change_of_Löwdin_charge_e": -0.01, "back_bonds_an_atom": {"before": 3.0, "kept": 3.0}, "kept_back_bonds": {"to": "Y", "length_Å": [2.202, 2.433], "ICOHP_eV": [-4.44, -2.61], "ICOBI": [0.613, 0.318]}}, {"atoms": "6 Y, bonded to 1 Cl of the added atoms", "rise_Å": 0.01, "Bader_charge_e": [2.19, 2.22], "change_of_Löwdin_charge_e": -0.01, "back_bonds_an_atom": {"before": 5.2, "kept": 5.2}, "kept_back_bonds": {"to": "O", "length_Å": [2.251, 2.285], "ICOHP_eV": [-3.92, -3.61], "ICOBI": [0.538, 0.477]}}, {"atoms": "6 Y, bonded to 2 Cl of the added atoms", "rise_Å": 0.07, "Bader_charge_e": [2.18, 2.21], "change_of_Löwdin_charge_e": -0.04, "back_bonds_an_atom": {"before": 5.0, "kept": 4.7, "broken": 0.3, "new": {"O": 0.2}}, "kept_back_bonds": {"to": "O", "length_Å": [2.232, 2.281], "ICOHP_eV": [-4.02, -3.55], "ICOBI": [0.555, 0.473]}}], "broken_back_bonds_in_the_cell": 2}, "levels_eV": {"about": "The edges are the highest filled and lowest empty levels on the mesh, from the vacuum over the top face. The whole slab's are often states of its untreated back, so the upper half's take only levels with a third or more of their weight above about the starting slab's middle, and can jump by 1 eV or more as a level crosses that share. They are a thin slab's, which may be surface states, and aren't the bulk's ionisation energy or electron affinity.", "edges": {"r²SCAN+rVV10": {"before": {"whole_slab": [-5.7, -2.19], "upper_half": [-5.7, -2.19]}, "after": {"whole_slab": [-5.95, -2.44], "upper_half": [-6.27, -1.85]}}, "HSE06": {"before": {"whole_slab": [-6.37, -1.99], "upper_half": [-6.37, -1.99]}, "after": {"whole_slab": [-6.63, -2.26], "upper_half": [-7.14, -1.69]}}}, "rise_of_the_vacuum_level_over_the_held_atoms'_potential": {"r²SCAN+rVV10": 0.29, "RPBE": 0.33, "rev-vdW-DF2": 0.23, "HSE06": 0.3}}, "other_structures": {"others_that_r²SCAN+rVV10_relaxed_to_within_0.01_to_0.2_eV_a_cell": 3, "some_with_other_sites_or_bonds (which needn't be the next lowest)": [{"r²SCAN+rVV10_energy_above_this_one_eV_a_cell": 1.33, "added_atoms": "6 H bonded to 1 O; 4 Cl bonded to 3 Y; 2 Cl bonded to 1 Y. Broken bonds of the surface's own: 0."}]}, "structure": {"about": "Relaxed in r²SCAN+rVV10, in Cartesian Å, and without its 61 deepest atoms.", "cell": [[14.966, 0.0, 0.0], [-7.483, 12.961, 0.0], [0.0, 0.0, 28.0]], "added": ["H -5.65 11.95 11.16", "H -0.35 2.10 11.13", "H -1.82 5.26 11.04", "H 7.21 1.88 11.03", "Cl 1.82 5.22 10.94", "Cl 1.95 11.80 10.92", "Cl 9.42 5.43 10.91", "Cl -3.81 8.86 10.90", "Cl 11.49 2.18 10.90", "H 4.13 1.67 10.86", "H 4.21 8.55 10.80", "Cl -0.01 8.63 10.77"], "others": ["O -0.05 2.04 10.21", "O -5.75 11.93 10.20", "O -1.78 5.29 10.08", "O 7.21 2.00 10.08", "O 3.87 1.94 9.97", "O 5.73 11.88 9.97", "O 3.98 8.59 9.87", "O 5.54 5.66 9.75", "O 7.20 8.65 9.68", "O -1.99 12.14 9.53", "Y 3.92 12.91 9.29", "Y 9.11 9.65 9.23", "Y 1.83 3.04 9.21", "Y 7.51 6.51 9.18", "Y 5.63 3.56 9.16", "Y 3.63 6.36 9.07", "Y 7.37 12.93 9.07", "Y 0.03 12.82 9.07", "Y 9.36 3.14 9.05", "Y -3.68 6.39 8.98", "Y -1.91 9.94 8.95", "Y -0.15 6.46 8.94", "Y 2.00 9.60 8.94", "Y 5.67 9.97 8.90", "Y -3.93 12.74 8.85", "Y -1.82 3.26 8.80", "O 7.61 4.32 8.59", "O 11.18 4.21 8.51", "O 1.75 7.42 8.51", "O -1.96 7.70 8.50", "O 0.20 10.72 8.50", "O 9.53 0.94 8.42", "O 9.50 7.62 8.40", "O 3.45 4.24 8.35", "O 0.21 4.21 8.29", "O 3.63 11.04 8.27", "O -4.08 10.59 8.24", "O 13.06 1.06 8.09", "O 1.71 1.12 8.08", "O 7.62 10.96 8.00", "O 5.67 3.15 7.04", "O 7.34 6.50 7.00", "O 3.97 6.69 6.90", "O 7.18 0.08 6.89", "O 9.28 3.24 6.87", "O 11.34 6.26 6.73", "O -3.46 12.95 6.70", "O 5.46 9.47 6.70", "O -1.75 9.93 6.67", "O -0.21 6.52 6.65", "O 1.94 9.48 6.64", "O -1.92 3.50 6.58", "Y 7.48 4.33 6.22", "Y 0.25 10.91 6.21", "Y 1.86 7.27 6.21", "Y -2.10 7.74 6.20", "Y 9.37 7.29 6.17", "Y 9.11 1.17 6.16", "Y 3.96 4.46 6.16"]}, "beyond_DFT": {"method": "The RPA is exact exchange and the random-phase approximation's correlation on PBEsol's orbitals, in our DFT code, as single points without spin on the r²SCAN+rVV10 structures, and rSE adds renormalised single excitations. The slabs have one shifted k-point, or 2×2 where that needed a large correction, and 10 Å or more of vacuum, and the response a cutoff of 200 eV, with our DFT code's own corrections for the mesh and that cutoff. A 2×2 mesh moved three such energies by at most 2%, and six with large corrections by 1 to 22% (about 0.02 eV at most). 400 eV moved three on Si(100) by about 1%. These values haven't been checked against measurements.", "k_mesh": "1×1", "reaction": "HCl(g) → HCl(surface, split or whole)", "mean_from_the_starting_surface_eV": {"RPA": -2.72, "RPA+rSE": -2.71}, "doubts": ["rSE may overbind on a metal with an empty d shell: against 13 measured adsorptions on TiO₂ it did so by a mean 29% (0.23 eV), where the plain RPA erred by 8%."]}, "run_times": ["r²SCAN+rVV10 relaxation of the starting surface in our DFT code, with other functionals' single points (120 atoms): 1,367 s on 16 vCPUs (Intel Xeon).", "r²SCAN+rVV10 relaxations of a gas in our DFT code, with other functionals' single points, 3 runs (2 to 4 atoms): 227 to 800 s each on 8 vCPUs (AMD EPYC).", "relaxations with the treatment undone, on the learned potential PET-MAD-S (1.6): 32 s on 16 vCPUs (AMD EPYC 9755).", "HSE06 single points in our DFT code, from r²SCAN+rVV10's states (120 atoms): 60 s on one H200.", "basin hopping on the learned potentials PET-MAD-XS and PET-MAD-S (1.6), 3 runs (132 atoms): 1,859 to 2,285 s each on 16 vCPUs (AMD EPYC, Intel Xeon).", "random changes to structures, with no calculation: 11 s on 4 vCPUs (Intel Xeon).", "relaxations with a learned potential, and not DFT, 3 runs (132 atoms): 1 to 21 s each on one shared H100.", "r²SCAN+rVV10 relaxations of a coverage's candidates in our DFT code, with other functionals' single points, 3 runs (132 atoms): 847 to 6,587 s each on 16 vCPUs (AMD EPYC, Intel Xeon, Intel Xeon 6975P-C).", "r²SCAN+rVV10 relaxations of the surfaces that products leave behind, in our DFT code, with other functionals' single points (129 atoms): 3,752 s on 16 vCPUs (Intel Xeon Platinum 8488C).", "HSE06 single points in our DFT code, from r²SCAN+rVV10's states (132 atoms): 165 s on one H100.", "the RPA on PBEsol's orbitals, in our DFT code, 3 runs (2 to 132 atoms): 12 to 108 s each on one H100."]}